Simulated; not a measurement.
{"formula": "Tl2Nb3Br9", "space_group": "C2/m", "property": "refractive index and optical absorption", "method": {"name": "r²SCAN+rVV10 by independent particles, moved to HSE06's gap, without excitons, local fields, phonons or spin–orbit coupling", "program": "dft", "known_error": "In our tests on 54 crystals with direct gaps over 1.2 eV, it missed the refractive index measured below the gap by 3% on average, while Abbe numbers were about a quarter too high, and absorption near the edge was often only half the measured."}, "notes": ["If p, d or f levels of Tl form a band edge, spin–orbit coupling mixes them, which can brighten a weak or forbidden transition, though not one that parity forbids.", "The onsets share the error of HSE06's gap. We have no test on such crystals, and in our tests on other compounds of early transition metals HSE06 was usually wider than the measured gap, mostly an edge of absorption, by 0.4 to 1.0 eV.", "In our tests on five halides of Tl or Pb, HSE06's gap with the coupling was 0.4 to 1.0 eV narrower than the measured one."], "caution": "The crystal's structure or ground state is in some doubt; see the notes after the results.", "structure": {"cell": {"a": 11.175, "b": 16.192, "c": 10, "beta": 117.56}, "sites": [["Tl", "8j", 0.097, 0.1541, 0.3353], ["Nb", "4i", 0.3978, 0, 0.1311], ["Nb", "8j", 0.1304, 0.4092, 0.1392], ["Br", "4g", 0, 0.2767, 0], ["Br", "4i", 0.1752, 0, 0.6578], ["Br", "4i", 0.258, 0, 0.3016], ["Br", "8j", 0.0356, 0.3881, 0.3299], ["Br", "8j", 0.1936, 0.2161, 0.6736], ["Br", "8j", 0.2167, 0.1126, 0.9906]], "relaxed_in": "r²SCAN+rVV10", "starting_structure": "a measured one from the Crystallography Open Database"}, "values": {"refractive_index_at_long_wavelengths": 2.68, "electronic_permittivity": 7.16, "refractive_index_at_589_nm": 2.46, "refractive_index_at_589_nm_by_polarisation": {"along b": 2.41, "nearly perpendicular to the ab plane": 2.44, "at 8° from a": 2.54}, "birefringence_at_long_wavelengths": 0.009, "birefringence_at_589_nm": 0.131, "abbe_number": null, "onset_of_direct_absorption_at_1_per_μm_eV": 1.43, "onset_above_band_gap_eV": 0.02, "onset_of_direct_absorption_at_10_per_μm_eV": 1.49, "direct_absorption_at_589_nm_per_μm": 0, "efficiency_of_an_ideal_solar_cell_0.5_μm_thick_by_direct_absorption_percent": 21.4}, "ground_state": {"method": "r²SCAN+rVV10", "program": "dft", "energy_above_hull_meV_per_atom": 0, "magnetic_order": "none"}, "notes_on_the_results": {"notes": ["Every transition is moved up by 0.32 eV, which makes the least direct gap 1.43 eV, as in HSE06. The band gap in HSE06 is 1.41 eV, and without phonons nothing is absorbed between the two.", "The transition across r²SCAN+rVV10's least direct gap, at Γ, is weak: its Kane energy 2|p|²/m is 0.27 eV, as a mean over polarisations. That is summed over the 2 transitions within about 0.03 eV of the lowest. The first transition at that point whose mean Kane energy is 1 eV or more lies 1.52 eV higher. But absorption is strong just above that gap, so the transition across the least direct gap doesn't describe the edge.", "The polarisations' onsets lie close together: their spread, from where one reaches 1 per μm to where all do, is 0.04 eV.", "Up to 8 eV, the mean ε₂, smoothed, has 5 peaks, of which the lowest in energy and the most prominent are 9.0 at 1.6 eV, 4.8 at 2.9 eV, 11 at 4.4 eV and 8.3 at 5.4 eV.", "The mean index rises by 0.8929 from 656 to 486 nm, for an Abbe number of 1.6, which doesn't count, since the crystal absorbs at or near those wavelengths.", "Sunlight (AM1.5G) offers 32.6 mA/cm² above the band gap of 1.41 eV, of which a film 500 nm thick on a mirror, with no reflection at its front, absorbs 21.2. With only the radiative loss of a perfect absorber with that gap, a film's efficiency would be 21.4%.", "The remaining notes are on the crystal's structure and ground state.", "At its size, the gap in r²SCAN+rVV10 is typically 20 to 40% too narrow, by our tests, and can be under half the real one."]}, "run_times": {"this_property": ["HSE06 single point with band energies (28 atoms, 8 k-points, bands at 5 k-points): 38 s on 32 vCPUs (AMD EPYC).", "r²SCAN+rVV10 single point with independent-particle optics, 2 runs (28 atoms, 3×3×3 k-mesh): 31 s (1 k-point for the optics, 74 empty bands) and 10 min (171 empty bands) on 16 vCPUs (AMD EPYC).", "Together these used 3.1 vCPU-hours."]}}